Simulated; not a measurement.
{"formula": "Y7S", "space_group": "Cmcm", "property": "electric field gradients and quadrupole couplings", "method": {"name": "r²SCAN", "program": "dft", "known_error": "In our tests on 74 crystals, none a known magnet or with a U, 83 quadrupole couplings lay typically 10% from the measured ones, but small ones can be far off, and in four salts with nearly degenerate d orbitals Fe's Mössbauer splittings were mostly 1.6 to 3 times too large."}, "notes": ["The gradients are for atoms at rest. Vzz is the tensor's principal value of largest size. A coupling is the size of eQVzz/h, for the isotope's tabulated quadrupole moment Q (Stone, IAEA, INDC(NDS)-0833, 2021). A site's number counts its element's sites in the structure's order.", "The gradients are those of the magnetic state, whose order, uneven filling of the orbitals or slight distortion can give a site a gradient or an asymmetry that the structure's symmetry forbids. Where it makes a site's atoms differ, the largest is given. An NQR line leaves out the hyperfine field of that order, which would split it."], "caution": "Some of these results are doubtful; see the notes after them.", "values": {"sites": {"Y1": {"Vzz_1e21_V_per_m2": null}, "Y2": {"Vzz_1e21_V_per_m2": null}, "Y3": {"Vzz_1e21_V_per_m2": null}, "Y4": {"Vzz_1e21_V_per_m2": 5.33, "asymmetry": 0.06}, "S": {"Vzz_1e21_V_per_m2": 1.71, "asymmetry": 0.78, "Vzz_axis": "along c", "isotope": "33S", "quadrupole_coupling_size_MHz": 2.86, "highest_NQR_line_MHz": 1.57}}}, "structure": {"cell": {"a": 3.763, "b": 12.372, "c": 20.528}, "sites": [["Y", "4c", 0, 0.0024, 0.25], ["Y", "8f", 0, 0.1395, 0.0254], ["Y", "8f", 0, 0.2772, 0.6632], ["Y", "8f", 0, 0.449, 0.1094], ["S", "4c", 0, 0.3303, 0.25]], "relaxed_in": "r²SCAN", "starting_structure": "a guess, made by putting other elements into a known structure and scaling its cell"}, "ground_state": {"method": "r²SCAN", "program": "dft", "energy_above_hull_meV_per_atom": 99, "magnetic_order": "antiferromagnetic"}, "notes_on_the_results": {"notes": ["In 10²¹ V/m², Vzz comes out as −4.02 (asymmetry 0.29) at Y1, +3.71 (asymmetry 0.26) at Y2 and −1.41 (asymmetry 0.71) at Y3. That isn't given as a value, since it changes much with the k-points.", "At S, a coarser mesh of k-points changes the gradient by 19%.", "By Löwdin's projections, S's p orbital along the axis of Vzz holds 1.56 electrons, and the two across it 1.58 each on average. These counts move charge from anions to cations, so they compare only between sites with like neighbours, and to about 0.03 electron. In our tests an imbalance of under 0.2 electron followed the gradient poorly.", "At Y4, a coarser mesh of k-points may change the gradient by up to a quarter, or by 0.04 × 10²¹ V/m² where it is small.", "The remaining notes are on the crystal's structure and ground state.", "The crystal's relaxation moved far from the starting structure.", "DFT often gives a metal weak moments that the real one lacks, so this one's may not be real."]}, "run_times": {"this_property": ["r²SCAN single point with electric field gradients, 2 runs (32 atoms, spin-polarised): 2.8 min (60 k-points) and 28 min (108 k-points) on 16 vCPUs.", "r²SCAN single point, 2 runs (32 atoms, 108 k-points, spin-polarised): 6.8 to 32 min each on 16 vCPUs (AMD EPYC).", "Together these used 19 vCPU-hours."]}}